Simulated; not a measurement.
{"film": "amorphous Ga–Zn oxide (Ga:Zn = 5:1)", "defect": "an added O₂ molecule", "series": "O₂ molecules in amorphous Ga–Zn oxide (Ga:Zn = 5:1), from site to site", "method": "Plane-wave PAW DFT in our DFT code, at the one k-point (¼, ¼, ¼) and at the film's own fixed lattice. r²SCAN found the structures, with the middle of a smooth cutoff at 330 eV in the searches and then at 540 eV. HSE06, DD-PBE0 and HISS are single points at those structures, at 510 eV. DD-PBE0 has 1/ε∞ = 0.309 of exact exchange, by the film's calculated ε∞, and HISS is a double range-separated hybrid. An even number of electrons was relaxed without spin, and then tested for a lower magnetic state in r²SCAN, but not in the hybrids. \"HSE06, relaxed\" is no single point, but has each structure converged again in HSE06. At each charge DFT relaxed starting structures about the site. Where a first round of those gave a form of the wanted sort, with an even number of electrons, a learned potential proposed more. The lowest form of that sort was taken, which needn't be the lowest in the cell. Where hops were searched, it then settled, step by step, into any lower minimum that it reaches with its charge kept, either over less than 0.2 eV or, if that minimum is no hop away, by a way no higher than its lowest hop. The film wasn't annealed about it. The two added O stay bonded: as a molecule at 0, a superoxide at −1 and a peroxide at −2. Unlike other even forms, the molecule was relaxed with spin, as a triplet, and has to keep at least 1.4 of its spin of 2 on its own atoms. Two separate added O may lie lower, and so may the charge −4, as two oxide ions. The first starts lay within about 3.5 Å of the chosen O, and were followed wherever they relaxed to. No dispersion correction was added, which would lower a molecule's energy in the film. Its turning and rattling are treated as harmonic vibrations, which is crude in a wide void. A formation energy has the Fermi level at the same method's conduction edge, counts O from ½O₂ at rest, and has Kumagai and Oba's correction for a charge's images. A level (q/q′) is the Fermi level at which those charges' lowest forms tie. Unless they say otherwise, levels are counted from the same method's conduction edge in the perfect cell, with its atoms at rest, so a positive one is in the band. The valence edge is that cell's highest filled level, and a level under it means that the holes would rather be in the band. Two charges' forms may lie at different places, and what is calculated from both then includes the energy of that move. The edges are from a 2×2×2 mesh through Γ. Electrons that spread over more than a quarter of the atoms are the band's, and give no value. Atoms' charges and spins, lengths and harmonic wavenumbers are r²SCAN's, the last with all but the defect's own atoms held. A free energy adds the ideal gases, those atoms' modes and an O₂'s spin states, less the chosen O's three modes for each O of the film that those atoms include or replace, and no other change in the film's vibrations or edges. To see whether the glass itself had relaxed, each of r²SCAN's forms was undone and relaxed, which can miss a gain. A form one hop away wasn't, and may include one. It's the end of a hop that was recorded, and others may end lower. In, Ga and Zn count as bonded to O, F or N within 2.65, 2.35 and 2.5 Å, and to Cl within 0.35 more. Two anions are bonded within 2.1 Å, or 2.3 with Cl. A metal's count of O leaves out an added O₂. Its bond to O is broken or made if it passes that length by 0.15 Å on both sides. Coordinates are in Å from the middle of the defect's anions, or from the O that has most of a lone hole, as are a form's distances to the chosen site and to other forms. The film's change leaves out any atom that is added or taken out, with its bonds.", "film's_making": "The film is modelled by 8 cubic, periodic and stoichiometric cells of 174 atoms, with no surface and no hydrogen of their own. A learned potential cooled each from a melt, at 10 K/ps from 1,900 to 700 K, at no pressure. r²SCAN relaxed the cells to zero pressure, though a cube keeps a shear stress of about 1 GPa, and aged them: it put a vacancy (neutral, and +2) or a proton at each O, or a hydride beside each metal atom, relaxed, undid that and relaxed again, and kept any form that was over 0.04 eV lower with no O–O or metal–metal bond. A wider search can still find lower ones. A sputtered or ALD film isn't made so, and its structure may differ.", "known_errors": "At 30 sites of ten such defects in three compositions, r²SCAN's search was repeated with up to twice the starts and other random shakes. Of their 55 forms, 51 kept their energy within 0.05 eV. The other four differed by 0.3 to 0.5 eV (20 to 35% of r²SCAN's mean gap), two each way, so a search can miss a lower form. In cells four times as large, relaxed again in r²SCAN at the lower cutoff and with no new search, 55 formation energies moved by 0.13 eV, and 39 levels by 0.12 (root mean squares; both about 9% of that gap). Those of charged added O, of two holes and of two trapped electrons moved by up to 0.5. At the same structures, 16 r²SCAN levels differed in VASP by 0.04 eV, and 47 formation energies by 0.08 (root mean squares; 3 and 6% of that gap). From each method's conduction edge, 27 two-electron levels of added O, and of N, F or Cl in an O's place, lay on average 0.60 eV higher in r²SCAN than in the RPA with G₀W₀'s edge, and 0.42 higher in HSE06 (20 and 14% of G₀W₀'s gap). DD-PBE0's and HISS's differed from the RPA's by 2 and 4% of it (root mean squares).", "lab_check": "No energy or level of this defect in an amorphous film was compared with a measurement, so those and their trends with composition are unchecked. We found no sound measured energy of a peroxide of In, Ga or Zn. In crystals, the enthalpies of making Li₂O₂, SrO₂ and BaO₂ from their metals' oxides and O₂ were compared with measured ones, at 298 K and with r²SCAN's harmonic modes. HSE06's were too high by 0.29 eV for each added O (a root mean square; 49% of their size), which misses our bar of 0.2 eV, DD-PBE0's by 49%, HISS's by 41% and r²SCAN's by 27%. HSE06's changes between metals were off by 17% of the measured changes, within our bar of 50%. HSE06's gap of amorphous InGaZnO₄ is 21% under measured ones, and DD-PBE0's and HISS's are 8 to 9% over.", "cell": {"atoms": "Ga60 Zn12 O102", "side_Å": 12.86, "film's_density_g/cm³": 5.2}, "site": "cell 7, site 150, an O that was chosen beside its cell's widest void", "cell's_gap_eV": {"r²SCAN": 2.26, "HSE06": 3.5, "DD-PBE0": 4.81, "HISS": 4.45, "HSE06, relaxed": 3.53}, "calculated_static_permittivity_in_the_correction": 11.0, "charges": [{"charge": "0", "starting_structures": "28, of which 3 shared their charge with a band, or had another spin on the molecule", "it_is": "a triplet O₂ molecule", "bonds": ["O–O at 1.204 Å"], "its_anions": [{"atom": "O", "its_metals_(and_how_many_O_each_has)": "none", "Bader_charge_e": -0.06, "spin": 0.91}, {"atom": "O", "its_metals_(and_how_many_O_each_has)": "none", "Bader_charge_e": -0.01, "spin": 0.96}], "from_the_chosen_site_Å": 2.3, "film's_change": {"furthest_move": "O by 0.36 Å"}, "its_own_atoms'_wavenumbers_cm⁻¹": [1591, 230, 216, 172, 141, 119], "formation_energy_eV": {"r²SCAN": 0.66, "HSE06": 1.09, "DD-PBE0": 1.07, "HISS": 1.05, "HSE06, relaxed": 1.09}, "to_add_for_a_free_energy_eV": {"against": "0.2 bar of O₂", "100 °C": 0.66, "250 °C": 0.89}}, {"charge": "−1", "starting_structures": "14, of which 2 shared their charge with a band, or had another spin on the molecule", "it_is": "a superoxide ion", "bonds": ["O–O at 1.314 Å"], "its_anions": [{"atom": "O", "its_metals_(and_how_many_O_each_has)": "Ga at 2.14 Å (4 O)", "Bader_charge_e": -0.31, "spin": 0.53}, {"atom": "O", "its_metals_(and_how_many_O_each_has)": "Ga at 1.98 Å (4 O)", "Bader_charge_e": -0.45, "spin": 0.39}], "from_the_chosen_site_Å": 1.91, "film's_change": {"furthest_move": "Ga by 1.21 Å", "move_over_0.5_Å": "1 Ga and 1 O", "bonds_broken": "2 Ga–O", "bonds_made": "1 Zn–O"}, "atoms_within_3.5_Å_xyz": "O -0.06 -0.60 -0.27; O 0.06 0.60 0.27; Ga 1.32 0.76 1.78; Ga -1.64 -0.75 -1.70; O -2.34 -0.09 1.30; O 1.31 -1.09 2.13; O -2.07 1.00 -1.50; Ga -2.26 1.66 0.21; O 2.92 -0.72 0.02; O 1.36 -0.65 -2.61; O 1.17 2.11 -1.86; Ga 2.11 -2.16 0.82; O 0.96 2.85 1.02; O -0.87 -2.45 -1.91; Ga 0.22 1.04 -3.11; O 0.16 1.41 3.06; Ga 0.40 3.32 -0.73; Ga -1.67 0.56 2.97; O 1.08 -3.29 -0.08", "its_own_atoms'_wavenumbers_cm⁻¹": [1193, 542, 349, 266, 215, 181], "highest_filled_Kohn–Sham_level,_where_it's_over_the_valence_edge_and_lies_at_the_defect,_from_the_conduction_edge_eV": {"r²SCAN": -2.02, "HSE06, relaxed": -3.21}, "formation_energy_eV": {"r²SCAN": 0.07, "HSE06": 0.19, "DD-PBE0": -0.4, "HISS": -0.34, "HSE06, relaxed": 0.16}, "of_which_the_images'_correction_in_r²SCAN_eV": 0.09, "to_add_for_a_free_energy_eV": {"against": "0.2 bar of O₂", "100 °C": 0.74}}, {"charge": "−2", "starting_structures": "40", "it_is": "a peroxide ion", "bonds": ["O–O at 1.468 Å"], "its_anions": [{"atom": "O", "its_metals_(and_how_many_O_each_has)": "Ga at 1.90 Å (4 O)", "Bader_charge_e": -0.68}, {"atom": "O", "its_metals_(and_how_many_O_each_has)": "Ga at 1.89 Å (4 O), Ga at 2.25 Å (5 O)", "Bader_charge_e": -0.74}], "from_the_chosen_site_Å": 1.77, "film's_change": {"furthest_move": "Ga by 1.43 Å", "move_over_0.5_Å": "1 Ga, 1 O and 1 Zn", "bonds_broken": "2 Ga–O", "bonds_made": "2 Ga–O and 1 Zn–O"}, "atoms_within_3.5_Å_xyz": "O -0.03 -0.68 -0.28; O 0.03 0.68 0.28; Ga 1.30 0.76 1.67; Ga -1.41 -0.80 -1.57; Ga -2.06 1.54 0.27; O -2.27 -0.15 1.42; O -2.14 0.89 -1.47; O 1.38 -1.09 2.15; Ga 2.03 -2.17 0.79; O 1.36 2.05 -1.85; O 3.02 -0.85 -0.01; O 1.09 2.84 1.07; Ga 0.43 0.96 -3.10; O 1.61 -0.71 -2.77; O -0.74 -2.57 -1.98; Ga 0.56 3.21 -0.71; O 0.28 1.38 3.12; Ga -1.53 0.52 3.04; O -1.25 3.19 -0.52; O -0.77 -0.45 -3.38", "its_own_atoms'_wavenumbers_cm⁻¹": [916, 588, 502, 311, 253, 199], "highest_filled_Kohn–Sham_level,_where_it's_over_the_valence_edge_and_lies_at_the_defect,_from_the_conduction_edge_eV": {"r²SCAN": -0.74, "HSE06": -2.0, "DD-PBE0": -3.35, "HISS": -3.11, "HSE06, relaxed": -1.88}, "formation_energy_eV": {"r²SCAN": -0.57, "HSE06": -0.7, "DD-PBE0": -1.84, "HISS": -1.65, "HSE06, relaxed": -0.77}, "of_which_the_images'_correction_in_r²SCAN_eV": 0.44, "to_add_for_a_free_energy_eV": {"against": "0.2 bar of O₂", "100 °C": 0.77}}], "between_the_charges'_forms_in_r²SCAN_Å": {"0 and −1": 0.4, "0 and −2": 0.5, "−1 and −2": 0.2}, "levels_from_the_conduction_edge_eV": {"(0/−2)": {"r²SCAN": -0.62, "HSE06": -0.9, "DD-PBE0": -1.45, "HISS": -1.35, "HSE06, relaxed": -0.93}, "(0/−1)": {"r²SCAN": -0.59, "HSE06": -0.9, "DD-PBE0": -1.47, "HISS": -1.39, "HSE06, relaxed": -0.93}, "(−1/−2)": {"r²SCAN": -0.64, "HSE06": -0.9, "DD-PBE0": -1.44, "HISS": -1.31, "HSE06, relaxed": -0.92}}, "correlation_energy_U,_the_second_electron's_level_less_the_first's_eV": {"r²SCAN": -0.04, "HSE06": 0.0, "DD-PBE0": 0.03, "HISS": 0.08, "HSE06, relaxed": 0.01}, "stablest_of_these_charges_at_the_conduction_edge,_before_any_hop": {"r²SCAN": "−2", "HSE06": "−2", "DD-PBE0": "−2", "HISS": "−2", "HSE06, relaxed": "−2"}, "those_methods_agree_on_it": true, "note_on_the_runs": "A run of rough relaxations has up to four, with the time of all and the steps of the longest.", "run_times": ["rough r²SCAN relaxations of a search, in our DFT code, 7 runs (176 atoms): 513 to 1,973 s each on 8 vCPUs (AMD EPYC, Intel Xeon).", "rough r²SCAN relaxations of a search, in our DFT code, 28 runs (174 to 176 atoms): 52 to 1,306 s each on 4 vCPUs (AMD EPYC, AMD EPYC 9755, Intel Xeon).", "relaxations with a learned potential, and not DFT, 2 runs (176 atoms): 6 to 7 s each on one shared H100.", "r²SCAN relaxation and single point, in our DFT code (176 atoms): 727 s on 16 vCPUs (Intel Xeon 6975P-C).", "single points in HSE06, DD-PBE0, HISS, with the search for lower states, in our DFT code, 4 runs (174 to 176 atoms): 38 to 240 s each on one H100.", "HSE06 relaxation and single point, in our DFT code, 4 runs (174 to 176 atoms): 22 to 98 s each on one H100.", "r²SCAN force constants by finite differences, in our DFT code, 4 runs (174 to 176 atoms): 336 to 1,669 s each on 8 vCPUs (Intel Xeon).", "r²SCAN relaxation and single point, in our DFT code, 3 runs (174 to 176 atoms): 319 to 458 s each on 8 vCPUs (Intel Xeon).", "the molecule O₂ in each method, in our DFT code (2 atoms): 44 s on one H200.", "single points in r²SCAN, HSE06, DD-PBE0, HISS, with the search for lower states, in our DFT code (174 atoms): 127 s on one H100.", "single points in HSE06, with the search for lower states, in our DFT code (174 atoms): 41 s on one H100."]}